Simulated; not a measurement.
{"material": "Pd(111) on C-ended MoC(0001) (tungsten carbide structure)", "family": "metal films on conducting carbides and nitrides", "design": {"metal": "Pd(111)", "substrate": "MoC(0001):C"}, "interface": "Pd(111) on C-ended MoC(0001) (tungsten carbide structure)", "metal_structure": "fcc", "model": "A clean film on a clean face, at 0 K. It is strained to a common cell with at least six of its atoms to a layer, and never to a smaller one or a multiple of that, even where the two lattices match, so it usually meets the face at many different sites. The work of adhesion is the work to part them, or twice the metal's surface energy if that is less. The contact angle follows from it by the Young–Dupré equation.", "method": "r²SCAN+rVV10 with PAW at 450 eV, in the DFT code. The learned potential PET-MAD searched for the face's reconstruction and the film's placing, and DFT relaxed the lowest that it found, with the ceramic's lower half held and the film's outer layers rigid. There is no dipole correction. Each material's crystal and surface energy, and an insulator's band edges, were calculated once beforehand, and aren't among this design's timed runs.", "check_against_measurements": {"summary": "The work of adhesion was compared with published wetting, mostly read at second hand (Samsonov 1980, Xiao 1996, Nicholas 1998, Frage 2002, and others). Nearly all is of liquid drops, whose works were divided by 0.78, the median ratio of the liquids' measured tensions to the calculated surface energies. Only six pairs on these crystals were scored, too few for a verdict. Changes between Ag, Cu, Co and Ni on TiN were 0.89 J/m² off, against 1.68 for predicting none. The one change of substrate was 2.7 J/m² off, against a single doubtful angle for Co on ZrN, so the least change is supported only for a change of metal. On TiN and TiC, Ag, Cu, Co and Sn came out 0.5 to 1.2 J/m² too high. Pairs that reacted in the laboratory or were disputed were left out, though some are allowed here, such as Co on TiC. The angle was not scored, and the height is unchecked. Those six are all on the rock salt structure. Two that were found later, Cu on Mo₂C and Ag on Ti₂SnC, were missed by 0.1 and 0.2 J/m². The second was calculated to wet fully, so its value is just twice silver's surface energy. The other structures are unchecked, as are films of Sb, Bi and compounds.", "properties": {"work of adhesion": {"bar": "missed, with an error in a change of 1.30 J/m² where at most 0.45 was allowed, on 4 independent changes where 8 were needed", "least_change_taken_as_resolved": "1.5 J/m²"}}}, "warnings": ["This face's ending names its highest atoms, or an ionic crystal's highest cation, which needn't make up its whole outer plane."], "work_of_adhesion_J_per_m2": 3.78, "work_to_part_J_per_m2": 4.93, "work_to_part_before_sides_relax_J_per_m2": 5.42, "work_to_part_by_PET_MAD_J_per_m2": 4.9, "given_back_as_sides_relax_J_per_m2": {"film": 0.09, "ceramic": 0.4}, "contact_angle_degrees": 0, "metal_surface_energy_J_per_m2": 1.89, "ceramic_surface_energy_mean_of_both_faces_J_per_m2": 5.04, "first_layer_above_highest_ceramic_atom_angstrom": 1.52, "first_layer_to_nearest_ceramic_atom": {"Pd–Mo": {"least_angstrom": 2.8, "mean_angstrom": 2.98, "film_atoms": 13, "film_atoms_near_the_least": 12, "near_means_within_angstrom": 0.35}, "Pd–C": {"least_angstrom": 1.9, "mean_angstrom": 2.0, "film_atoms": 13, "film_atoms_near_the_least": 13, "near_means_within_angstrom": 0.35}}, "in_the_top_angstrom_of_a_cell_of_the_bare_face": "1 C", "area_angstrom2": 87.8, "film_principal_strains": [0.0146, 0.0146], "angle_as_laid_between_film_shortest_in_plane_bond_and_face_shortest_repeat_degrees": 16.1, "k_mesh": [3, 3, 1], "crystals": ["MoC is indexed in P-6m2, with a = 2.906 Å, c = 2.815 Å, as DFT relaxed it. It started from the Materials Project's entry mp-2305, which PET-MAD relaxed first."], "structure_relaxed_by_PET_MAD": {"cell_angstrom": [[-8.718, -5.033, 0.0], [0.0, -10.067, 0.0], [0.0, 0.0, 26.216]], "elements": ["Mo", "Mo", "Mo", "Mo", "Mo", "Mo", "Mo", "Mo", "Mo", "Mo", "Mo", "Mo", "C", "C", "C", "C", "C", "C", "C", "C", "C", "C", "C", "C", "Mo", "Mo", "Mo", "Mo", "Mo", "Mo", "Mo", "Mo", "Mo", "Mo", "Mo", "Mo", "C", "C", "C", "C", "C", "C", "C", "C", "C", "C", "C", "C", "Mo", "Mo", "Mo", "Mo", "Mo", "Mo", "Mo", "Mo", "Mo", "Mo", "Mo", "Mo", "C", "C", "C", "C", "C", "C", "C", "C", "C", "C", "C", "C", "Pd", "Pd", "Pd", "Pd", "Pd", "Pd", "Pd", "Pd", "Pd", "Pd", "Pd", "Pd", "Pd", "Pd", "Pd", "Pd", "Pd", "Pd", "Pd", "Pd", "Pd", "Pd", "Pd", "Pd", "Pd", "Pd", "Pd", "Pd", "Pd", "Pd", "Pd", "Pd", "Pd", "Pd", "Pd", "Pd", "Pd", "Pd", "Pd", "Pd", "Pd", "Pd", "Pd", "Pd", "Pd", "Pd", "Pd", "Pd", "Pd", "Pd", "Pd", "Pd"], "positions_angstrom": [[-7.265, -12.583, 5.5], [-5.812, -10.066, 5.5], [-7.265, -7.55, 5.5], [-2.906, -10.066, 5.5], [-4.359, -7.55, 5.5], [-5.812, -5.033, 5.5], [-1.453, -7.55, 5.5], [-2.906, -5.033, 5.5], [-4.359, -2.516, 5.5], [-8.718, -10.066, 5.5], [-1.453, -2.516, 5.5], [-8.718, -5.033, 5.5], [-7.265, -10.905, 6.826], [-5.812, -8.389, 6.826], [-7.265, -5.872, 6.826], [-2.906, -8.389, 6.826], [-4.359, -5.872, 6.826], [-5.812, -3.356, 6.826], [-1.453, -5.872, 6.826], [-2.906, -3.356, 6.826], [-4.359, -10.905, 6.826], [-8.718, -8.389, 6.826], [-1.453, -0.839, 6.826], [-8.718, -13.422, 6.826], [-7.265, -12.583, 8.279], [-5.812, -10.067, 8.279], [-7.265, -7.55, 8.279], [-2.906, -10.067, 8.279], [-4.359, -7.55, 8.279], [-5.812, -5.033, 8.279], [-1.453, -7.55, 8.279], [-2.906, -5.033, 8.279], [-4.359, -2.517, 8.279], [0.0, -5.033, 8.279], [-1.453, -2.517, 8.279], [0.0, 0.0, 8.279], [-7.254, -10.919, 9.656], [-5.812, -8.388, 9.648], [-7.28, -5.873, 9.656], [-2.898, -8.373, 9.656], [-4.353, -5.859, 9.657], [-5.805, -3.358, 9.665], [-1.452, -5.865, 9.665], [-2.905, -3.354, 9.691], [-4.351, -10.915, 9.657], [-0.012, -3.356, 9.657], [-1.458, -0.842, 9.665], [0.001, -8.389, 9.658], [-7.257, -12.603, 11.123], [-5.803, -10.076, 11.118], [-7.277, -7.552, 11.118], [-2.901, -10.036, 11.119], [-4.353, -7.536, 11.119], [-5.838, -5.044, 11.118], [-1.438, -7.534, 11.123], [-2.897, -5.025, 11.151], [-4.355, -2.525, 11.151], [-8.694, -10.085, 11.118], [-1.462, -2.513, 11.15], [-8.738, -5.029, 11.123], [-7.191, -10.978, 12.433], [-5.811, -8.389, 12.258], [-7.362, -5.9, 12.429], [-2.881, -8.286, 12.433], [-4.413, -5.845, 12.339], [-5.843, -3.436, 12.436], [-1.369, -5.858, 12.437], [-2.908, -3.354, 12.464], [-4.31, -10.868, 12.341], [-8.713, -8.45, 12.339], [-1.507, -0.771, 12.435], [-8.719, -13.422, 12.428], [-11.754, -14.765, 13.857], [-14.29, -15.864, 13.88], [-7.259, -12.835, 13.869], [-13.159, -18.197, 13.917], [-8.949, -14.982, 13.87], [-6.046, -15.365, 13.857], [-12.542, -11.98, 13.884], [-10.643, -17.252, 13.915], [-8.057, -17.448, 13.879], [-5.814, -8.387, 14.199], [-11.079, -19.907, 13.918], [-8.375, -10.131, 13.857], [-9.965, -12.45, 13.869], [-12.912, -13.123, 16.295], [-6.361, -9.944, 16.296], [-8.324, -11.854, 16.183], [-5.647, -12.638, 16.229], [-10.28, -13.867, 16.183], [-7.557, -14.556, 16.183], [-13.541, -20.4, 16.194], [-12.35, -15.83, 16.193], [-9.573, -16.481, 16.23], [-6.884, -17.209, 16.296], [-11.626, -18.458, 16.225], [-8.987, -9.079, 16.194], [-10.94, -11.157, 16.229], [-5.366, -6.844, 18.469], [-7.378, -8.78, 18.469], [-9.39, -10.715, 18.469], [-6.707, -11.49, 18.469], [-11.401, -12.651, 18.469], [-8.719, -13.426, 18.469], [-6.037, -14.2, 18.469], [-13.413, -14.587, 18.469], [-10.731, -15.362, 18.469], [-8.048, -16.136, 18.469], [-12.743, -17.297, 18.469], [-10.06, -18.072, 18.469], [-12.072, -20.008, 18.469], [-11.848, -14.2, 20.716], [-13.86, -16.136, 20.716], [-7.154, -13.038, 20.716], [-13.19, -18.846, 20.716], [-9.166, -14.974, 20.716], [-6.484, -15.749, 20.716], [-12.519, -11.49, 20.716], [-11.178, -16.91, 20.716], [-8.495, -17.684, 20.716], [-5.813, -8.392, 20.716], [-10.507, -19.62, 20.716], [-7.825, -10.328, 20.716], [-9.837, -12.264, 20.716]]}, "structure_relaxed_by_DFT": {"cell_angstrom": [[-8.718, -5.033, 0.0], [0.0, -10.067, 0.0], [0.0, 0.0, 26.216]], "elements": ["Mo", "Mo", "Mo", "Mo", "Mo", "Mo", "Mo", "Mo", "Mo", "Mo", "Mo", "Mo", "C", "C", "C", "C", "C", "C", "C", "C", "C", "C", "C", "C", "Mo", "Mo", "Mo", "Mo", "Mo", "Mo", "Mo", "Mo", "Mo", "Mo", "Mo", "Mo", "C", "C", "C", "C", "C", "C", "C", "C", "C", "C", "C", "C", "Mo", "Mo", "Mo", "Mo", "Mo", "Mo", "Mo", "Mo", "Mo", "Mo", "Mo", "Mo", "C", "C", "C", "C", "C", "C", "C", "C", "C", "C", "C", "C", "Pd", "Pd", "Pd", "Pd", "Pd", "Pd", "Pd", "Pd", "Pd", "Pd", "Pd", "Pd", "Pd", "Pd", "Pd", "Pd", "Pd", "Pd", "Pd", "Pd", "Pd", "Pd", "Pd", "Pd", "Pd", "Pd", "Pd", "Pd", "Pd", "Pd", "Pd", "Pd", "Pd", "Pd", "Pd", "Pd", "Pd", "Pd", "Pd", "Pd", "Pd", "Pd", "Pd", "Pd", "Pd", "Pd", "Pd", "Pd", "Pd", "Pd", "Pd", "Pd"], "positions_angstrom": [[-7.265, -12.583, 5.5], [-5.812, -10.066, 5.5], [-7.265, -7.55, 5.5], [-2.906, -10.066, 5.5], [-4.359, -7.55, 5.5], [-5.812, -5.033, 5.5], [-1.453, -7.55, 5.5], [-2.906, -5.033, 5.5], [-4.359, -2.516, 5.5], [-8.718, -10.066, 5.5], [-1.453, -2.516, 5.5], [-8.718, -5.033, 5.5], [-7.265, -10.905, 6.826], [-5.812, -8.389, 6.826], [-7.265, -5.872, 6.826], [-2.906, -8.389, 6.826], [-4.359, -5.872, 6.826], [-5.812, -3.356, 6.826], [-1.453, -5.872, 6.826], [-2.906, -3.356, 6.826], [-4.359, -10.905, 6.826], [-8.718, -8.389, 6.826], [-1.453, -0.839, 6.826], [-8.718, -13.422, 6.826], [-7.265, -12.583, 8.279], [-5.812, -10.067, 8.279], [-7.265, -7.55, 8.279], [-2.906, -10.067, 8.279], [-4.359, -7.55, 8.279], [-5.812, -5.033, 8.279], [-1.453, -7.55, 8.279], [-2.906, -5.033, 8.279], [-4.359, -2.517, 8.279], [0.0, -5.033, 8.279], [-1.453, -2.517, 8.279], [0.0, 0.0, 8.279], [-7.266, -10.915, 9.633], [-5.812, -8.389, 9.631], [-7.272, -5.867, 9.632], [-2.897, -8.385, 9.633], [-4.348, -5.864, 9.636], [-5.81, -3.359, 9.639], [-1.45, -5.869, 9.639], [-2.906, -3.356, 9.654], [-4.357, -10.919, 9.636], [-0.013, -3.35, 9.636], [-1.457, -0.838, 9.639], [0.0, -8.389, 9.637], [-7.27, -12.597, 11.111], [-5.809, -10.08, 11.116], [-7.278, -7.545, 11.116], [-2.899, -10.047, 11.122], [-4.348, -7.54, 11.116], [-5.832, -5.036, 11.122], [-1.438, -7.547, 11.111], [-2.894, -5.03, 11.135], [-4.363, -2.529, 11.135], [-8.705, -10.082, 11.122], [-1.461, -2.507, 11.135], [-8.728, -5.021, 11.111], [-7.232, -10.95, 12.318], [-5.812, -8.389, 12.236], [-7.32, -5.877, 12.317], [-2.883, -8.338, 12.318], [-4.392, -5.859, 12.286], [-5.847, -3.376, 12.35], [-1.417, -5.892, 12.35], [-2.906, -3.355, 12.419], [-4.331, -10.883, 12.286], [-8.712, -8.423, 12.287], [-1.453, -0.798, 12.35], [-8.718, -13.422, 12.409], [-11.835, -14.339, 13.985], [-13.954, -16.038, 13.977], [-7.186, -12.941, 13.888], [-13.201, -18.682, 13.863], [-9.071, -14.986, 13.888], [-6.363, -15.658, 13.985], [-12.55, -11.61, 13.978], [-11.035, -16.972, 13.862], [-8.368, -17.641, 13.976], [-5.812, -8.386, 14.136], [-10.637, -19.703, 13.862], [-7.958, -10.26, 13.984], [-9.898, -12.332, 13.889], [-12.932, -13.058, 16.277], [-6.299, -9.95, 16.276], [-8.285, -11.88, 16.212], [-5.607, -12.655, 16.211], [-10.268, -13.812, 16.212], [-7.602, -14.563, 16.212], [-13.599, -20.376, 16.224], [-12.304, -15.779, 16.223], [-9.612, -16.494, 16.211], [-6.924, -17.247, 16.276], [-11.624, -18.452, 16.201], [-8.97, -9.133, 16.223], [-10.934, -11.106, 16.211], [-5.365, -6.836, 18.449], [-7.377, -8.772, 18.449], [-9.388, -10.708, 18.449], [-6.706, -11.482, 18.449], [-11.4, -12.644, 18.449], [-8.718, -13.418, 18.449], [-6.036, -14.192, 18.449], [-13.412, -14.58, 18.449], [-10.73, -15.354, 18.449], [-8.047, -16.128, 18.449], [-12.742, -17.29, 18.449], [-10.059, -18.064, 18.449], [-12.071, -20.0, 18.449], [-11.847, -14.192, 20.696], [-13.859, -16.128, 20.696], [-7.153, -13.031, 20.696], [-13.189, -18.838, 20.696], [-9.165, -14.967, 20.696], [-6.482, -15.741, 20.696], [-12.518, -11.482, 20.696], [-11.177, -16.902, 20.696], [-8.494, -17.677, 20.696], [-5.812, -8.385, 20.696], [-10.506, -19.613, 20.696], [-7.824, -10.321, 20.696], [-9.836, -12.256, 20.696]]}, "work_of_adhesion_is_capped": "The calculated work to part is larger than the metal's own work of cohesion, so the work of adhesion is the latter. The work to part is the interface's, and a margin of under about 0.1 J/m² doesn't settle which would break first.", "run_times": ["search of a film's placings with PET-MAD (124 atoms): 79 s on 16 vCPUs (Intel Xeon).", "r²SCAN+rVV10 relaxation of a slab, 5 runs (52 to 124 atoms): 59 to 732 s each on 16 vCPUs (AMD EPYC)."]}